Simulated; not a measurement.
{"material": "ScAu on 4H-SiC(000-1)", "family": "contacts to silicon carbide", "design": {"semiconductor": "4H-SiC", "face": "(000-1)", "contact": "ScAu"}, "name": "ScAu on 4H-SiC(000-1)", "semiconductor": "4H-SiC", "semiconductor_face": "(000-1)", "contact": "ScAu", "contact_structure": "relaxed from COD 1510291", "contact_space_group": "Pm-3m", "spin": "none, so any magnetic order is left out", "terminating_element": null, "segregated_element": null, "method": "Periodic cells of alternating semiconductor and contact, each with two interfaces and its own orientation of the contact, which takes the strain. The learned potential PET-MAD chose each cell's endings and arrangement. Our DFT code then relaxed all but the semiconductor's middle in r²SCAN (PAW, 480 eV). A barrier joins r²SCAN's Fermi level to the bulk's HSE06 band edges through the electrostatic potential in that middle, with spin–orbit coupling in the valence edge. It is the named face's, and the interface energy is the mean of that face's and the opposite one's. The interface energy is against the bulk semiconductor and the strained contact, whose strain energy is the learned potential's, at the chemical potentials given, which are in the middle of any range that is left free, and against the pure element for any added atoms. That with no reservoir has each cell at the potentials that favour it least, of those that the two crystals allow. A relaxation has settled once its forces are under 0.12 eV/Å and the next step promises under 0.03 eV, or once they are under 0.35 eV/Å and two steps have gained under 0.03 eV.", "check_against_measurements": {"summary": "This method failed its comparison with measurements on such contacts. Against 8 published barriers of cleanly laid or reacted contacts on bare 6H-SiC, it was 0.39 eV off (root mean square), and 0.18 eV too high on average. Seven more, on oxygen-covered 3C-SiC, were 0.71 eV too low. Over all 15, the difference between two contacts was 0.51 eV off, which is worse than the 0.41 eV of predicting none, and had the right sign in only 12 of 23 pairs that differ by 0.2 eV or more. Most compounds, and interface energies, are unchecked. The calculated gaps are 0.11 to 0.14 eV under the measured ones in Hara's thesis (Kyoto University). So these values are this method's, and aren't known to be a real contact's.", "properties": {}}, "notes": ["on this polar face the barrier is rough, as the potential's slope in the semiconductor's middle is followed in a straight line to the face", "every interface is clean and at 0 K; the search lets the outer 3 to 4 Å of each crystal mix, which for a reactive metal can take up most or all of the contact, as that may be only 11 Å thick", "the search is short and can miss the lowest arrangement, and the barriers have no image lowering or band bending", "the k-mesh is shifted to leave out the zone's centre, so states at a band's very edge aren't sampled; a negative barrier means that the Fermi level lies in the band, and its size is rough", "VASP supplied the band edges' small steps from the k-mesh to the true extrema, and the spin–orbit shift", "the search could add or remove outer atoms, so the element that meets the contact needn't be the one that usually ends this face"], "electron_barrier_eV": 1.63, "hole_barrier_eV": 1.51, "hse06_band_gap_eV": 3.14, "interface_energy_J_per_m2": 1.38, "interface_energy_with_no_reservoir_J_per_m2": 1.84, "values_are": "means over the cells", "cells_without_a_result": 0, "barrier_standard_error_eV": 0.61, "barrier_standard_error_is": "from these cells' scatter", "chemical_potentials_against_the_elements_eV": {"Si": -0.36, "C": -0.36, "Sc": -0.88, "Au": -0.88}, "cells": [{"contact_face": "(111)", "contact_strains_percent": [-1.8, -1.8], "area_angstrom2": 57.4, "formula": "C63Au18Sc22Si61", "electron_barrier_eV": 1.02, "hole_barrier_eV": 2.12, "interface_energy_J_per_m2": 1.38, "rough_electron_barrier_at_the_opposite_face_eV": 1.87, "k_mesh": [4, 4, 1], "largest_force_eV_per_angstrom": 0.072, "relaxation_settled": true, "thickest_mixed_layer_angstrom": 0.5, "contact_atoms": 40, "contact_atoms_over_3.6_angstrom_from_the_semiconductors": 24, "structure_from_the_learned_potential": {"lattice_angstrom": [[6.152, 5.327, 0.0], [-7.689, 2.664, 0.0], [-3.854, -0.57, 36.191]], "species": ["Au", "Au", "Au", "Sc", "Sc", "Sc", "Au", "Au", "Au", "Sc", "C", "Sc", "Sc", "Si", "Si", "Si", "Si", "Si", "C", "C", "C", "C", "C", "C", "Si", "Si", "Si", "Si", "Si", "Si", "Si", "C", "C", "C", "C", "C", "C", "C", "Si", "Si", "Si", "Si", "Si", "Si", "Si", "C", "C", "C", "C", "C", "C", "C", "Si", "Si", "Si", "Si", "Si", "Si", "Si", "C", "C", "C", "C", "C", "C", "C", "Si", "Si", "Si", "Si", "Si", "Si", "Si", "C", "C", "C", "C", "C", "C", "C", "Si", "Si", "Si", "Si", "Si", "Si", "Si", "C", "C", "C", "C", "C", "C", "C", "Si", "Si", "Si", "Si", "Si", "Si", "Si", "C", "C", "C", "C", "C", "C", "C", "Si", "Si", "Si", "Si", "Si", "Si", "Si", "C", "C", "C", "C", "C", "C", "C", "Si", "Si", "Si", "Si", "Si", "Si", "Si", "C", "C", "C", "C", "C", "C", "C", "Sc", "Sc", "Sc", "Sc", "Sc", "Au", "Au", "Au", "Sc", "Sc", "Au", "Au", "Au", "Sc", "Sc", "Sc", "Au", "Au", "Au", "Sc", "Sc", "Sc", "Au", "Au", "Au", "Sc", "Sc", "Sc"], "cartesian_positions_angstrom": [[-1.885, 6.753, -15.1], [1.213, 3.298, -15.257], [-3.633, 2.346, -14.144], [-1.214, 3.945, -13.831], [3.334, 4.871, -13.847], [-6.148, 3.613, -13.744], [-3.594, 5.025, -12.907], [0.879, 5.38, -12.788], [-1.28, 1.55, -12.635], [-1.451, 6.822, -12.199], [-6.524, 3.368, -11.601], [-4.33, 2.54, -11.201], [1.572, 2.945, -11.165], [-3.05, 5.354, -10.376], [0.155, 5.346, -10.304], [3.217, 5.361, -10.315], [-1.462, 2.726, -10.321], [-7.316, 2.972, -9.959], [-1.426, 6.332, -9.856], [-3.004, 3.613, -9.798], [3.171, 3.599, -9.781], [0.044, 3.589, -9.743], [1.658, 6.236, -9.728], [-1.406, 0.957, -9.68], [-3.084, 3.55, -7.937], [3.064, 3.557, -7.926], [1.572, 6.233, -7.878], [0.024, 3.562, -7.883], [-1.528, 6.213, -7.887], [-6.228, 3.509, -7.872], [-1.538, 0.911, -7.802], [-4.646, 4.424, -7.329], [-1.544, 4.443, -7.266], [4.618, 4.435, -7.253], [1.551, 4.449, -7.247], [0.007, 7.077, -7.233], [-3.074, 1.8, -7.231], [-0.005, 1.8, -7.202], [0.002, 1.787, -5.328], [1.543, 4.441, -5.358], [-4.623, 4.436, -5.387], [4.617, 4.435, -5.355], [-3.077, 1.788, -5.346], [-1.54, 4.446, -5.366], [0.003, 7.096, -5.344], [-6.149, 3.55, -4.722], [3.077, 3.544, -4.731], [-3.081, 3.562, -4.729], [-1.538, 6.216, -4.716], [-1.54, 0.889, -4.718], [-0.001, 3.562, -4.715], [1.543, 6.215, -4.715], [-6.152, 3.552, -2.832], [3.076, 3.552, -2.832], [-3.076, 3.552, -2.832], [-1.538, 6.215, -2.832], [-1.538, 0.888, -2.832], [0.0, 3.552, -2.832], [1.538, 6.215, -2.832], [-4.614, 2.664, -2.209], [-3.076, 5.327, -2.209], [-1.538, 2.664, -2.209], [0.0, 5.327, -2.209], [0.0, 0.0, -2.209], [1.538, 2.664, -2.209], [3.076, 5.327, -2.209], [-4.614, 2.664, -0.315], [-3.076, 5.327, -0.315], [-1.538, 2.664, -0.315], [0.0, 5.327, -0.315], [0.0, 0.0, -0.315], [1.538, 2.664, -0.315], [3.076, 5.327, -0.315], [-6.152, 3.552, 0.315], [3.076, 3.552, 0.315], [-3.076, 3.552, 0.315], [-1.538, 6.215, 0.315], [-1.538, 0.888, 0.315], [0.0, 3.552, 0.315], [1.538, 6.215, 0.315], [-6.152, 3.552, 2.203], [3.076, 3.552, 2.203], [-3.076, 3.552, 2.203], [-1.538, 6.215, 2.203], [-1.538, 0.888, 2.203], [0.0, 3.552, 2.203], [1.538, 6.215, 2.203], [0.0, 1.776, 2.826], [1.538, 4.44, 2.826], [-4.614, 4.44, 2.826], [4.614, 4.44, 2.826], [-3.076, 1.776, 2.826], [-1.538, 4.44, 2.826], [0.0, 7.103, 2.826], [-0.0, 1.775, 4.718], [1.539, 4.441, 4.718], [-4.616, 4.44, 4.718], [4.616, 4.44, 4.718], [-3.078, 1.775, 4.718], [-1.538, 4.437, 4.718], [0.002, 7.1, 4.718], [-6.152, 3.547, 5.355], [3.076, 3.555, 5.353], [-3.08, 3.549, 5.352], [-1.535, 6.212, 5.352], [-1.541, 0.889, 5.355], [0.003, 3.552, 5.355], [1.538, 6.214, 5.364], [-1.539, 6.207, 7.23], [-3.082, 3.552, 7.23], [3.08, 3.552, 7.231], [0.011, 3.549, 7.232], [-1.546, 0.894, 7.232], [-6.157, 3.539, 7.232], [1.538, 6.212, 7.249], [-1.534, 2.679, 7.849], [1.551, 2.648, 7.85], [6.133, 5.32, 7.849], [-3.077, 5.325, 7.848], [0.004, 5.322, 7.88], [-4.618, 2.657, 7.879], [3.074, 5.329, 7.882], [-1.524, 2.749, 9.733], [1.609, 2.605, 9.735], [6.068, 5.292, 9.732], [-3.075, 5.326, 9.733], [-0.017, 5.275, 9.774], [-4.644, 2.701, 9.773], [3.127, 5.334, 9.78], [0.087, 3.512, 10.409], [-6.225, 3.492, 10.406], [-1.549, 0.978, 10.41], [-3.085, 3.595, 10.423], [3.12, 3.536, 10.43], [-1.571, 6.183, 10.426], [1.54, 6.212, 10.477], [-0.002, 1.769, 11.91], [-0.154, 6.962, 11.978], [1.739, 4.353, 12.003], [-3.108, 2.005, 12.004], [-3.086, 5.337, 12.533], [-0.563, 4.366, 13.52], [-5.221, 3.641, 13.515], [4.128, 5.346, 13.554], [1.532, 6.207, 14.739], [-0.094, 1.816, 14.936], [-1.143, 7.052, 14.666], [-2.663, 2.87, 14.748], [2.139, 3.491, 14.773], [-4.917, 3.733, 16.256], [4.156, 4.82, 16.259], [-0.97, 4.694, 16.229], [1.435, 6.163, 17.533], [-3.153, 5.27, 17.862], [-0.061, 1.666, 17.63], [1.86, 3.524, 18.195], [-2.608, 2.527, 18.139], [-1.01, 7.102, 18.379], [-5.106, 3.589, 19.372], [3.942, 5.282, 19.25], [-0.631, 4.324, 19.346], [1.347, 6.178, 20.398], [-3.079, 5.496, 20.603], [-0.029, 1.56, 20.451]]}, "structure_relaxed_in_r2scan": {"lattice_angstrom": [[6.152, 5.327, 0.0], [-7.689, 2.664, 0.0], [-3.892, -0.547, 36.134]], "species": ["Au", "Au", "Au", "Sc", "Sc", "Sc", "Au", "Au", "Au", "Sc", "C", "Sc", "Sc", "Si", "Si", "Si", "Si", "Si", "C", "C", "C", "C", "C", "C", "Si", "Si", "Si", "Si", "Si", "Si", "Si", "C", "C", "C", "C", "C", "C", "C", "Si", "Si", "Si", "Si", "Si", "Si", "Si", "C", "C", "C", "C", "C", "C", "C", "Si", "Si", "Si", "Si", "Si", "Si", "Si", "C", "C", "C", "C", "C", "C", "C", "Si", "Si", "Si", "Si", "Si", "Si", "Si", "C", "C", "C", "C", "C", "C", "C", "Si", "Si", "Si", "Si", "Si", "Si", "Si", "C", "C", "C", "C", "C", "C", "C", "Si", "Si", "Si", "Si", "Si", "Si", "Si", "C", "C", "C", "C", "C", "C", "C", "Si", "Si", "Si", "Si", "Si", "Si", "Si", "C", "C", "C", "C", "C", "C", "C", "Si", "Si", "Si", "Si", "Si", "Si", "Si", "C", "C", "C", "C", "C", "C", "C", "Sc", "Sc", "Sc", "Sc", "Sc", "Au", "Au", "Au", "Sc", "Sc", "Au", "Au", "Au", "Sc", "Sc", "Sc", "Au", "Au", "Au", "Sc", "Sc", "Sc", "Au", "Au", "Au", "Sc", "Sc", "Sc"], "cartesian_positions_angstrom": [[-1.833, 6.699, -15.114], [1.303, 3.281, -15.17], [-3.506, 2.315, -14.025], [-1.161, 4.003, -13.882], [3.402, 4.88, -13.818], [-6.076, 3.533, -13.753], [-3.552, 5.018, -12.882], [0.936, 5.414, -12.721], [-1.068, 1.627, -12.645], [-1.428, 6.762, -12.186], [-6.615, 3.361, -11.642], [-4.379, 2.554, -11.149], [1.541, 2.963, -11.176], [-3.085, 5.347, -10.392], [0.154, 5.346, -10.303], [3.165, 5.349, -10.349], [-1.463, 2.709, -10.362], [-7.365, 2.953, -9.969], [-1.438, 6.328, -9.862], [-3.002, 3.607, -9.796], [3.147, 3.585, -9.768], [0.027, 3.591, -9.738], [1.637, 6.239, -9.696], [-1.435, 0.944, -9.695], [-3.083, 3.548, -7.931], [3.055, 3.555, -7.918], [1.562, 6.238, -7.858], [0.016, 3.561, -7.879], [-1.534, 6.207, -7.883], [-6.224, 3.514, -7.859], [-1.55, 0.906, -7.815], [-4.646, 4.423, -7.317], [-1.548, 4.441, -7.261], [4.613, 4.432, -7.254], [1.543, 4.451, -7.238], [-0.005, 7.08, -7.226], [-3.075, 1.798, -7.223], [-0.016, 1.796, -7.205], [-0.003, 1.785, -5.332], [1.54, 4.441, -5.355], [-4.625, 4.434, -5.382], [4.614, 4.434, -5.356], [-3.078, 1.786, -5.343], [-1.543, 4.444, -5.363], [-0.003, 7.095, -5.341], [-6.153, 3.55, -4.72], [3.074, 3.545, -4.728], [-3.082, 3.56, -4.725], [-1.542, 6.214, -4.714], [-1.542, 0.886, -4.715], [-0.004, 3.56, -4.714], [1.539, 6.216, -4.713], [-6.152, 3.552, -2.832], [3.076, 3.552, -2.832], [-3.076, 3.552, -2.832], [-1.538, 6.215, -2.832], [-1.538, 0.888, -2.832], [0.0, 3.552, -2.832], [1.538, 6.215, -2.832], [-4.614, 2.664, -2.209], [-3.076, 5.327, -2.209], [-1.538, 2.664, -2.209], [0.0, 5.327, -2.209], [0.0, 0.0, -2.209], [1.538, 2.664, -2.209], [3.076, 5.327, -2.209], [-4.614, 2.664, -0.315], [-3.076, 5.327, -0.315], [-1.538, 2.664, -0.315], [0.0, 5.327, -0.315], [0.0, 0.0, -0.315], [1.538, 2.664, -0.315], [3.076, 5.327, -0.315], [-6.152, 3.552, 0.315], [3.076, 3.552, 0.315], [-3.076, 3.552, 0.315], [-1.538, 6.215, 0.315], [-1.538, 0.888, 0.315], [0.0, 3.552, 0.315], [1.538, 6.215, 0.315], [-6.152, 3.552, 2.203], [3.076, 3.552, 2.203], [-3.076, 3.552, 2.203], [-1.538, 6.215, 2.203], [-1.538, 0.888, 2.203], [0.0, 3.552, 2.203], [1.538, 6.215, 2.203], [0.0, 1.776, 2.826], [1.538, 4.44, 2.826], [-4.614, 4.44, 2.826], [4.614, 4.44, 2.826], [-3.076, 1.776, 2.826], [-1.538, 4.44, 2.826], [0.0, 7.103, 2.826], [0.0, 1.775, 4.718], [1.539, 4.44, 4.718], [-4.614, 4.439, 4.718], [4.615, 4.439, 4.718], [-3.078, 1.775, 4.718], [-1.538, 4.437, 4.718], [0.001, 7.1, 4.718], [-6.152, 3.548, 5.354], [3.076, 3.553, 5.353], [-3.078, 3.549, 5.353], [-1.536, 6.213, 5.353], [-1.54, 0.889, 5.354], [0.003, 3.551, 5.354], [1.538, 6.214, 5.36], [-1.54, 6.206, 7.236], [-3.081, 3.554, 7.236], [3.084, 3.552, 7.236], [0.009, 3.55, 7.238], [-1.544, 0.892, 7.238], [-6.153, 3.541, 7.238], [1.539, 6.213, 7.25], [-1.534, 2.676, 7.856], [1.549, 2.651, 7.856], [6.138, 5.322, 7.854], [-3.076, 5.325, 7.857], [0.004, 5.322, 7.875], [-4.617, 2.659, 7.876], [3.077, 5.328, 7.877], [-1.541, 2.735, 9.745], [1.607, 2.622, 9.743], [6.085, 5.285, 9.741], [-3.076, 5.322, 9.751], [-0.012, 5.287, 9.77], [-4.632, 2.685, 9.774], [3.113, 5.334, 9.776], [0.071, 3.52, 10.418], [-6.206, 3.499, 10.416], [-1.549, 0.959, 10.418], [-3.091, 3.583, 10.43], [3.115, 3.544, 10.432], [-1.561, 6.18, 10.424], [1.541, 6.211, 10.457], [-0.002, 1.771, 11.861], [-0.159, 6.95, 12.02], [1.749, 4.375, 12.043], [-3.121, 2.021, 12.089], [-3.085, 5.334, 12.565], [-0.572, 4.348, 13.521], [-5.224, 3.628, 13.541], [4.115, 5.337, 13.56], [1.513, 6.208, 14.69], [-0.107, 1.817, 14.884], [-1.159, 7.046, 14.644], [-2.686, 2.906, 14.805], [2.135, 3.488, 14.785], [-4.984, 3.664, 16.267], [4.131, 4.858, 16.24], [-0.927, 4.716, 16.217], [1.448, 6.174, 17.537], [-3.127, 5.292, 17.821], [-0.075, 1.664, 17.596], [1.872, 3.52, 18.112], [-2.606, 2.558, 18.123], [-1.006, 7.112, 18.293], [-5.089, 3.608, 19.318], [3.888, 5.312, 19.229], [-0.576, 4.29, 19.322], [1.353, 6.203, 20.375], [-2.998, 5.536, 20.541], [-0.03, 1.532, 20.402]]}}, {"contact_face": "(111)", "contact_strains_percent": [-3.6, -3.6], "area_angstrom2": 73.7, "formula": "C72Au24Sc25Si78", "electron_barrier_eV": 2.24, "hole_barrier_eV": 0.9, "interface_energy_J_per_m2": 1.37, "rough_electron_barrier_at_the_opposite_face_eV": 1.27, "k_mesh": [4, 4, 1], "largest_force_eV_per_angstrom": 0.092, "relaxation_settled": true, "thickest_mixed_layer_angstrom": 0.0, "contact_atoms": 49, "contact_atoms_over_3.6_angstrom_from_the_semiconductors": 30, "structure_from_the_learned_potential": {"lattice_angstrom": [[9.227, 0.0, 0.0], [4.614, 7.991, 0.0], [-0.829, 2.23, 34.543]], "species": ["Au", "Au", "Au", "Au", "Sc", "Sc", "Sc", "Au", "Sc", "Sc", "Sc", "Au", "Au", "Au", "Si", "Si", "Si", "Si", "Si", "Si", "Si", "Si", "Si", "C", "C", "C", "C", "C", "C", "C", "C", "C", "Si", "Si", "Si", "Si", "Si", "Si", "Si", "Si", "Si", "C", "C", "C", "C", "C", "C", "C", "C", "C", "Si", "Si", "Si", "Si", "Si", "Si", "Si", "Si", "Si", "C", "C", "C", "C", "C", "C", "C", "C", "C", "Si", "Si", "Si", "Si", "Si", "Si", "Si", "Si", "Si", "C", "C", "C", "C", "C", "C", "C", "C", "C", "Si", "Si", "Si", "Si", "Si", "Si", "Si", "Si", "Si", "C", "C", "C", "C", "C", "C", "C", "C", "C", "Si", "Si", "Si", "Si", "Si", "Si", "Si", "Si", "Si", "C", "C", "C", "C", "C", "C", "C", "C", "C", "Si", "Si", "Si", "Si", "Si", "Si", "Si", "Si", "Si", "C", "C", "C", "C", "C", "C", "C", "C", "C", "Si", "Si", "Si", "Si", "Si", "Si", "Si", "Si", "Si", "C", "C", "C", "C", "C", "C", "C", "C", "C", "Si", "Si", "Si", "Si", "Si", "Si", "Sc", "Sc", "Sc", "Au", "Au", "Au", "Sc", "Sc", "Sc", "Au", "Sc", "Au", "Au", "Au", "Au", "Sc", "Sc", "Sc", "Sc", "Au", "Au", "Au", "Au", "Sc", "Sc", "Sc", "Sc", "Au", "Au", "Au", "Au", "Sc", "Sc", "Sc", "Sc"], "cartesian_positions_angstrom": [[2.513, 1.441, -15.168], [4.642, 5.119, -15.162], [6.706, 1.48, -15.105], [9.269, 5.328, -14.898], [2.438, 3.942, -13.682], [6.86, 3.971, -13.675], [4.624, 0.106, -13.689], [4.658, 2.663, -12.868], [4.629, 6.171, -12.573], [1.593, 0.925, -12.576], [7.658, 0.93, -12.562], [9.258, 3.266, -12.555], [11.051, 6.379, -12.566], [7.441, 6.392, -12.555], [4.618, 7.996, -10.436], [4.616, 2.669, -10.44], [10.72, 7.944, -10.412], [7.712, 2.735, -10.409], [10.747, 2.734, -10.405], [7.738, 7.944, -10.405], [6.22, 5.314, -10.411], [12.239, 5.316, -10.414], [9.227, 5.328, -10.315], [1.559, 0.904, -9.864], [7.672, 0.902, -9.867], [4.615, 6.198, -9.867], [3.075, 3.558, -9.773], [6.155, 3.557, -9.77], [4.616, 0.889, -9.773], [9.229, 3.567, -9.67], [10.756, 6.212, -9.679], [7.701, 6.212, -9.674], [1.545, 0.895, -7.914], [7.683, 0.895, -7.916], [4.614, 6.212, -7.916], [3.074, 3.557, -7.876], [6.154, 3.556, -7.874], [4.614, 0.888, -7.875], [9.227, 3.56, -7.812], [10.76, 6.214, -7.817], [7.696, 6.214, -7.813], [9.227, 1.764, -7.28], [6.14, 7.113, -7.28], [12.315, 7.113, -7.282], [3.074, 1.778, -7.272], [4.613, 4.446, -7.272], [6.154, 1.777, -7.271], [10.773, 4.438, -7.224], [7.681, 4.437, -7.222], [9.228, 7.116, -7.224], [6.154, 1.776, -5.36], [7.684, 4.439, -5.336], [9.228, 7.11, -5.336], [9.228, 1.77, -5.362], [10.771, 4.439, -5.337], [12.31, 7.109, -5.363], [3.074, 1.777, -5.36], [4.614, 4.444, -5.36], [6.144, 7.11, -5.363], [7.69, 0.889, -4.73], [9.228, 3.547, -4.724], [10.771, 6.22, -4.724], [1.538, 0.89, -4.73], [3.081, 3.55, -4.725], [4.613, 6.217, -4.73], [4.614, 0.895, -4.725], [6.146, 3.55, -4.725], [7.683, 6.221, -4.724], [7.69, 0.888, -2.832], [9.227, 3.552, -2.832], [10.765, 6.215, -2.832], [1.538, 0.888, -2.832], [3.076, 3.552, -2.832], [4.614, 6.215, -2.832], [4.614, 0.888, -2.832], [6.152, 3.552, -2.832], [7.69, 6.215, -2.832], [0.0, 0.0, -2.209], [1.538, 2.664, -2.209], [3.076, 5.327, -2.209], [3.076, 0.0, -2.209], [4.614, 2.664, -2.209], [6.152, 5.327, -2.209], [6.152, 0.0, -2.209], [7.69, 2.664, -2.209], [9.227, 5.327, -2.209], [0.0, 0.0, -0.315], [1.538, 2.664, -0.315], [3.076, 5.327, -0.315], [3.076, 0.0, -0.315], [4.614, 2.664, -0.315], [6.152, 5.327, -0.315], [6.152, 0.0, -0.315], [7.69, 2.664, -0.315], [9.227, 5.327, -0.315], [7.69, 0.888, 0.315], [9.227, 3.552, 0.315], [10.765, 6.215, 0.315], [1.538, 0.888, 0.315], [3.076, 3.552, 0.315], [4.614, 6.215, 0.315], [4.614, 0.888, 0.315], [6.152, 3.552, 0.315], [7.69, 6.215, 0.315], [7.69, 0.888, 2.203], [9.227, 3.552, 2.203], [10.765, 6.215, 2.203], [1.538, 0.888, 2.203], [3.076, 3.552, 2.203], [4.614, 6.215, 2.203], [4.614, 0.888, 2.203], [6.152, 3.552, 2.203], [7.69, 6.215, 2.203], [6.152, 1.776, 2.826], [7.69, 4.44, 2.826], [9.227, 7.103, 2.826], [9.227, 1.776, 2.826], [10.765, 4.44, 2.826], [12.303, 7.103, 2.826], [3.076, 1.776, 2.826], [4.614, 4.44, 2.826], [6.152, 7.103, 2.826], [6.152, 1.768, 4.724], [7.695, 4.442, 4.725], [9.216, 7.109, 4.716], [9.238, 1.769, 4.734], [10.765, 4.426, 4.716], [12.314, 7.109, 4.716], [3.066, 1.77, 4.734], [4.608, 4.442, 4.725], [6.151, 7.115, 4.734], [7.695, 0.892, 5.36], [9.225, 3.543, 5.36], [10.765, 6.214, 5.289], [1.538, 0.888, 5.395], [3.077, 3.544, 5.361], [4.62, 6.216, 5.361], [4.609, 0.892, 5.36], [6.151, 3.55, 5.337], [7.682, 6.216, 5.36], [10.764, 6.213, 7.14], [6.149, 3.549, 7.207], [7.716, 0.873, 7.265], [9.251, 3.532, 7.265], [4.586, 0.873, 7.266], [4.616, 6.242, 7.267], [3.051, 3.531, 7.267], [7.686, 6.243, 7.266], [1.537, 0.886, 7.351], [6.151, -0.013, 7.775], [12.294, 5.33, 7.777], [9.235, 5.329, 7.778], [4.622, 2.665, 7.884], [6.151, 5.315, 7.884], [7.679, 2.666, 7.88], [13.832, 7.984, 7.929], [10.764, 2.67, 7.93], [7.696, 7.984, 7.928], [10.773, 7.639, 9.632], [9.535, 5.501, 9.632], [12.001, 5.504, 9.636], [4.93, 2.843, 9.771], [6.152, 4.96, 9.772], [7.375, 2.843, 9.766], [10.782, 3.05, 10.138], [13.519, 7.786, 10.14], [8.021, 7.801, 10.138], [6.152, 6.444, 11.76], [8.705, 2.076, 11.767], [3.641, 2.102, 11.762], [6.185, 1.048, 11.962], [8.337, 4.772, 11.965], [3.985, 4.801, 12.0], [10.804, 6.189, 12.117], [1.513, 0.9, 13.032], [10.789, 3.66, 13.49], [12.987, 7.467, 13.487], [8.514, 7.514, 13.141], [6.074, 3.595, 13.514], [8.287, 2.313, 14.586], [10.508, 6.367, 14.726], [4.006, 2.018, 14.621], [6.403, 6.175, 14.621], [1.554, 0.877, 15.937], [3.833, 4.888, 15.062], [6.121, 0.88, 16.177], [8.449, 4.908, 16.171], [6.019, 3.626, 16.575], [8.392, 7.58, 16.89], [10.867, 3.581, 16.437], [13.095, 7.443, 16.442], [8.484, 2.206, 17.359], [10.659, 6.277, 17.856], [3.812, 2.165, 17.89], [6.176, 6.266, 17.892], [3.782, 4.914, 18.348], [1.328, 1.003, 18.968], [8.415, 4.665, 19.012], [6.323, 1.031, 19.012]]}, "structure_relaxed_in_r2scan": {"lattice_angstrom": [[9.227, 0.0, 0.0], [4.614, 7.991, 0.0], [-0.829, 2.241, 34.534]], "species": ["Au", "Au", "Au", "Au", "Sc", "Sc", "Sc", "Au", "Sc", "Sc", "Sc", "Au", "Au", "Au", "Si", "Si", "Si", "Si", "Si", "Si", "Si", "Si", "Si", "C", "C", "C", "C", "C", "C", "C", "C", "C", "Si", "Si", "Si", "Si", "Si", "Si", "Si", "Si", "Si", "C", "C", "C", "C", "C", "C", "C", "C", "C", "Si", "Si", "Si", "Si", "Si", "Si", "Si", "Si", "Si", "C", "C", "C", "C", "C", "C", "C", "C", "C", "Si", "Si", "Si", "Si", "Si", "Si", "Si", "Si", "Si", "C", "C", "C", "C", "C", "C", "C", "C", "C", "Si", "Si", "Si", "Si", "Si", "Si", "Si", "Si", "Si", "C", "C", "C", "C", "C", "C", "C", "C", "C", "Si", "Si", "Si", "Si", "Si", "Si", "Si", "Si", "Si", "C", "C", "C", "C", "C", "C", "C", "C", "C", "Si", "Si", "Si", "Si", "Si", "Si", "Si", "Si", "Si", "C", "C", "C", "C", "C", "C", "C", "C", "C", "Si", "Si", "Si", "Si", "Si", "Si", "Si", "Si", "Si", "C", "C", "C", "C", "C", "C", "C", "C", "C", "Si", "Si", "Si", "Si", "Si", "Si", "Sc", "Sc", "Sc", "Au", "Au", "Au", "Sc", "Sc", "Sc", "Au", "Sc", "Au", "Au", "Au", "Au", "Sc", "Sc", "Sc", "Sc", "Au", "Au", "Au", "Au", "Sc", "Sc", "Sc", "Sc", "Au", "Au", "Au", "Au", "Sc", "Sc", "Sc", "Sc"], "cartesian_positions_angstrom": [[2.527, 1.439, -15.142], [4.632, 5.092, -15.134], [6.689, 1.469, -15.07], [9.271, 5.317, -14.957], [2.418, 3.946, -13.697], [6.873, 3.974, -13.689], [4.62, 0.074, -13.702], [4.653, 2.648, -12.867], [4.626, 6.138, -12.555], [1.624, 0.943, -12.558], [7.617, 0.95, -12.532], [9.254, 3.24, -12.575], [11.071, 6.38, -12.568], [7.404, 6.398, -12.575], [4.62, 7.997, -10.402], [4.61, 2.668, -10.46], [10.712, 7.94, -10.42], [7.709, 2.747, -10.42], [10.749, 2.744, -10.423], [7.747, 7.943, -10.423], [6.224, 5.309, -10.422], [12.233, 5.313, -10.42], [9.229, 5.33, -10.349], [1.558, 0.903, -9.862], [7.675, 0.903, -9.866], [4.616, 6.202, -9.862], [3.077, 3.558, -9.766], [6.149, 3.555, -9.767], [4.616, 0.892, -9.767], [9.229, 3.575, -9.67], [10.75, 6.209, -9.673], [7.707, 6.209, -9.675], [1.548, 0.897, -7.915], [7.682, 0.896, -7.917], [4.615, 6.209, -7.915], [3.073, 3.558, -7.879], [6.156, 3.558, -7.88], [4.615, 0.887, -7.88], [9.229, 3.566, -7.819], [10.756, 6.213, -7.82], [7.7, 6.212, -7.822], [9.229, 1.768, -7.277], [6.144, 7.112, -7.277], [12.314, 7.112, -7.277], [3.076, 1.778, -7.264], [4.615, 4.446, -7.264], [6.155, 1.778, -7.265], [10.774, 4.439, -7.213], [7.683, 4.438, -7.214], [9.228, 7.115, -7.215], [6.154, 1.776, -5.361], [7.684, 4.438, -5.335], [9.228, 7.111, -5.336], [9.228, 1.77, -5.363], [10.771, 4.438, -5.335], [12.31, 7.109, -5.363], [3.075, 1.777, -5.36], [4.614, 4.444, -5.36], [6.146, 7.108, -5.363], [7.69, 0.89, -4.73], [9.227, 3.548, -4.722], [10.77, 6.219, -4.722], [1.538, 0.889, -4.73], [3.081, 3.551, -4.723], [4.614, 6.218, -4.73], [4.614, 0.895, -4.724], [6.147, 3.55, -4.723], [7.685, 6.22, -4.722], [7.69, 0.888, -2.832], [9.227, 3.552, -2.832], [10.765, 6.215, -2.832], [1.538, 0.888, -2.832], [3.076, 3.552, -2.832], [4.614, 6.215, -2.832], [4.614, 0.888, -2.832], [6.152, 3.552, -2.832], [7.69, 6.215, -2.832], [0.0, 0.0, -2.209], [1.538, 2.664, -2.209], [3.076, 5.327, -2.209], [3.076, 0.0, -2.209], [4.614, 2.664, -2.209], [6.152, 5.327, -2.209], [6.152, 0.0, -2.209], [7.69, 2.664, -2.209], [9.227, 5.327, -2.209], [0.0, 0.0, -0.315], [1.538, 2.664, -0.315], [3.076, 5.327, -0.315], [3.076, 0.0, -0.315], [4.614, 2.664, -0.315], [6.152, 5.327, -0.315], [6.152, 0.0, -0.315], [7.69, 2.664, -0.315], [9.227, 5.327, -0.315], [7.69, 0.888, 0.315], [9.227, 3.552, 0.315], [10.765, 6.215, 0.315], [1.538, 0.888, 0.315], [3.076, 3.552, 0.315], [4.614, 6.215, 0.315], [4.614, 0.888, 0.315], [6.152, 3.552, 0.315], [7.69, 6.215, 0.315], [7.69, 0.888, 2.203], [9.227, 3.552, 2.203], [10.765, 6.215, 2.203], [1.538, 0.888, 2.203], [3.076, 3.552, 2.203], [4.614, 6.215, 2.203], [4.614, 0.888, 2.203], [6.152, 3.552, 2.203], [7.69, 6.215, 2.203], [6.152, 1.776, 2.826], [7.69, 4.44, 2.826], [9.227, 7.103, 2.826], [9.227, 1.776, 2.826], [10.765, 4.44, 2.826], [12.303, 7.103, 2.826], [3.076, 1.776, 2.826], [4.614, 4.44, 2.826], [6.152, 7.103, 2.826], [6.153, 1.769, 4.729], [7.695, 4.441, 4.729], [9.214, 7.11, 4.716], [9.237, 1.77, 4.735], [10.766, 4.423, 4.717], [12.317, 7.111, 4.717], [3.065, 1.769, 4.736], [4.609, 4.442, 4.73], [6.151, 7.115, 4.736], [7.696, 0.893, 5.362], [9.225, 3.542, 5.361], [10.766, 6.215, 5.276], [1.536, 0.888, 5.392], [3.079, 3.543, 5.362], [4.622, 6.216, 5.363], [4.609, 0.894, 5.359], [6.152, 3.55, 5.34], [7.681, 6.216, 5.358], [10.766, 6.214, 7.118], [6.154, 3.551, 7.212], [7.72, 0.875, 7.269], [9.254, 3.531, 7.268], [4.584, 0.876, 7.266], [4.62, 6.246, 7.272], [3.051, 3.53, 7.272], [7.684, 6.247, 7.265], [1.537, 0.887, 7.355], [6.152, -0.019, 7.764], [12.287, 5.336, 7.77], [9.242, 5.336, 7.762], [4.626, 2.668, 7.895], [6.154, 5.314, 7.895], [7.683, 2.668, 7.895], [13.834, 7.985, 7.938], [10.766, 2.67, 7.936], [7.696, 7.986, 7.925], [10.745, 7.644, 9.61], [9.519, 5.507, 9.608], [11.99, 5.493, 9.618], [4.929, 2.846, 9.778], [6.161, 4.968, 9.782], [7.381, 2.846, 9.78], [10.748, 3.06, 10.15], [13.492, 7.798, 10.149], [8.004, 7.81, 10.138], [6.148, 6.481, 11.758], [8.69, 2.089, 11.808], [3.622, 2.096, 11.763], [6.164, 1.067, 11.881], [8.299, 4.782, 11.871], [4.01, 4.79, 11.91], [10.799, 6.186, 12.104], [1.517, 0.899, 13.036], [10.79, 3.647, 13.459], [13.008, 7.457, 13.455], [8.518, 7.508, 13.158], [6.09, 3.578, 13.438], [8.269, 2.307, 14.608], [10.525, 6.346, 14.713], [4.02, 2.031, 14.596], [6.394, 6.15, 14.592], [1.548, 0.884, 15.923], [3.83, 4.883, 14.974], [6.131, 0.888, 16.188], [8.454, 4.914, 16.187], [6.016, 3.64, 16.57], [8.394, 7.587, 16.816], [10.872, 3.586, 16.455], [13.097, 7.424, 16.446], [8.5, 2.202, 17.364], [10.662, 6.278, 17.83], [3.814, 2.157, 17.866], [6.186, 6.273, 17.876], [3.79, 4.909, 18.359], [1.339, 0.999, 18.974], [8.414, 4.671, 19.015], [6.312, 1.035, 19.011]]}}], "notes_on_the_results": {"notes": ["the search could add or remove atoms at the chemical potentials given, as if from a reservoir, and the interface energy includes what that gained; had the two crystals been their only source, with pure elements left over, the same cells would give 1.84 J/m², or less if those elements reacted in turn"]}, "run_times": ["structure search with the learned potential PET-MAD, 2 runs (164 to 199 atoms): 934 to 1,418 s each on 16 vCPUs (AMD EPYC).", "r²SCAN relaxation in our DFT code, 2 runs (164 to 199 atoms): 135 to 269 s each on 16 vCPUs (Intel Xeon).", "r²SCAN single point in our DFT code (164 atoms): 421 s on 16 vCPUs (AMD EPYC).", "r²SCAN single point in our DFT code (199 atoms): 550 s on 16 vCPUs (Intel Xeon)."]}